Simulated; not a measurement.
{"formula": "Ge2B2O5", "space_group": "P1", "property": "second-order optical susceptibility", "method": {"name": "r²SCAN perturbation theory to third order, for the electrons at low frequency with the ions held", "program": "The DFT code, with our own scripts for the figures over directions", "known_error": "In our tests on 17 crystals with gaps over 1.5 eV in r²SCAN, a main entry was typically 15% from the one measured with infrared light and at worst 3 times it, in NaNO₂, and small entries were far rougher."}, "notes": ["The response has local fields but no excitons, and keeps r²SCAN's own gap, which is about 3.7 eV on its k-mesh, though a mesh can miss the band edges.", "d is half of χ⁽²⁾, in Voigt's notation with x along a and y in the plane of a and b. Symmetry, and Kleinman's at low frequency, gives the entries that aren't listed, and all change sign in the inverted crystal.", "A powder's d is Kurtz and Perry's root mean square over orientations, which ignores phase matching. The largest d is a size, without its sign.", "Miller's ratio is the powder's d over the cube of the mean linear susceptibility.", "The remaining notes are on the crystal's structure and ground state.", "The gap in r²SCAN is typically 20 to 30% too narrow, by our tests."], "values": {"powder_d_pm_per_V": 1.55, "largest_d_with_pump_and_harmonic_polarised_alike_pm_per_V": 2.51, "light_polarised_for_that_d": "at θ = 56° from z and φ = 17° from x", "d_pm_per_V": {"d12": -1.39, "d13": 1.23, "d33": -1.06, "d11": 0.88, "d16": 0.88, "d22": -0.82, "d14": 0.74, "d31": 0.65, "d23": -0.12, "d32": 0.07}, "refractive_indices_for_light_polarised": {"at θ = 69° from z and φ = −117° from x": 1.884, "at θ = 82° from z and φ = −24° from x": 1.914, "at θ = 22° from z and φ = 86° from x": 1.93}, "miller_ratio_pm_per_V": 0.084}, "structure": {"cell": {"a": 6.598, "b": 7.088, "c": 7.686, "alpha": 76.7, "beta": 77.34, "gamma": 72.99}, "sites": [["Ge", "1a", 0, 0, 0], ["Ge", "1a", 0.0089, 0.0048, 0.5608], ["Ge", "1a", 0.1964, 0.4767, 0.3283], ["Ge", "1a", 0.5742, 0.9686, 0.8607], ["Ge", "1a", 0.6972, 0.4609, 0.6096], ["Ge", "1a", 0.7679, 0.4244, 0.1838], ["B", "1a", 0.0496, 0.6087, 0.7993], ["B", "1a", 0.1962, 0.2749, 0.699], ["B", "1a", 0.2046, 0.3166, 0.0078], ["B", "1a", 0.5095, 0.8182, 0.4039], ["B", "1a", 0.5388, 0.1186, 0.1699], ["B", "1a", 0.5529, 0.1175, 0.4889], ["O", "1a", 0.0129, 0.235, 0.0799], ["O", "1a", 0.0551, 0.1361, 0.7403], ["O", "1a", 0.0743, 0.4855, 0.6781], ["O", "1a", 0.1238, 0.5327, 0.96], ["O", "1a", 0.3227, 0.229, 0.8467], ["O", "1a", 0.3331, 0.2558, 0.521], ["O", "1a", 0.3383, 0.2793, 0.1468], ["O", "1a", 0.4924, 0.9245, 0.2339], ["O", "1a", 0.5086, 0.62, 0.4498], ["O", "1a", 0.542, 0.9111, 0.531], ["O", "1a", 0.6438, 0.1731, 0.2977], ["O", "1a", 0.6868, 0.1083, 0.9946], ["O", "1a", 0.686, 0.139, 0.6125], ["O", "1a", 0.9134, 0.4036, 0.3877], ["O", "1a", 0.9455, 0.8077, 0.7632]], "relaxed_in": "r²SCAN", "starting_structure": "a guess, made by putting other elements into another crystal's structure, and relaxing or resizing it with learned potentials"}, "ground_state": {"method": "r²SCAN", "program": "dft", "energy_above_hull_meV_per_atom": 100, "magnetic_order": "none"}, "run_times": {"this_property": ["r²SCAN DFPT Raman tensors and χ⁽²⁾ with their ground state (27 atoms, 18 k-points, 3×3×3 k-mesh for the density and further k-points of its own for the field's response): 7.3 min on 16 vCPUs (Intel Xeon)."]}}